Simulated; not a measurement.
{"formula": "SiC", "crystal": "3C-SiC", "space_group": "F-43m", "property": "how much a point defect lowers the lattice thermal conductivity", "of": {"defect": "Re on Si's site", "site": "4a (0, 0, 0)", "charge": 1, "unpaired_electrons": 2, "guest's_distance_from_that_site_in_r²SCAN_Å": 0.0, "masses_amu": {"Re": 186.2, "Si": 28.1}, "1e20_per_cm3_as_percent_of_the_atoms": 0.1}, "series": ["Defects on Si's site in 3C-SiC, at a charge of +1, as scatterers of heat", "Re on Si's site in 3C-SiC, at each charge, as a scatterer of heat", "Re on Si's site in different crystals, at a charge of +1, as a scatterer of heat"], "method": {"programs": "VASP 6.6.1 for the forces, phono3py 4.13 for three-phonon scattering and the Boltzmann equation, FourPhonon 1.3 for four-phonon scattering, and our own scripts for the sum over the three lowest branches, isotope scattering (by Tamura's formula), relaxations, force constants and T-matrix", "steps": ["The defect's spin and starting structure were taken from a separate search of ours in VASP, among several structures. By that search's energies in r²SCAN, set against HSE06's band edges, this is its stable charge for Fermi levels from 0.48 to 2.22 eV above the valence-band top, in a gap of 2.23 eV.", "It was relaxed in r²SCAN in supercells of 64 and 216 sites, and from r²SCAN's structure in HSE06 and in PBEsol in 64, each at that method's own lattice constants, in a uniform background charge, with its spin held. Since one k-point can distort a defect in the small supercell, r²SCAN relaxed it there with 4 symmetric ones, and the force that one alone then leaves was taken out of the other two methods' relaxations. Its distances and stretching constants are given for the large supercell in r²SCAN, and for the small one in the other two. ", "In each of those, force constants were calculated for the guest and its first neighbours, and for any far-moved or spin-bearing atoms and their neighbours, by moves of ±0.02 Å, with symmetry used for equivalent atoms. In r²SCAN's small supercell that was done for the nearest 17 atoms, out to about the second neighbours, and every method takes the outer ones' part from there. HSE06 and PBEsol take the change from the small supercell to the large one from r²SCAN. Further out, to about 8 Å, the change in the force constants comes from the defect's strain and the pure crystal's third-order constants.", "Each phonon's rate of scattering is the T-matrix's, which holds to all orders for one defect in an endless crystal (after Mingo and others, 2010). It's averaged over the defect's orientations, multiplied by the concentration, and added to the phonon's other rates. A rate that is given for a frequency is a weighted mean over the phonons within about 12% of it, each scaled to it as the fourth power (or within about 20% and as the square, for the pure crystal's). So near a sharp resonance it can be far from the rate at that very frequency. Mass and bonds interfere, so their separate parts don't add up to the whole. A resonance here is a frequency at which one scattering channel's phase shift rises through an odd multiple of π/2, where that channel scatters as strongly as it can. It may be sharp or very broad, and is counted only if the shift goes on by at least 0.1π before it falls back. The shifts are found with the crystal's spectrum smoothed over about 0.2% of its highest frequency, so a resonance that needs a sharper feature of that spectrum, such as a flat band's edge, isn't counted. In 200 tests on coarser grids of frequencies and wavevectors, 96% gave the same result within 3%. In the others the lowest resonance moved by up to 60%, or was found on only one grid.", "The pure crystal was relaxed in each method, at 0 K and with no thermal expansion. HSE06's was relaxed in r²SCAN with the hybrid's change in the forces and stress added, as found in a supercell of 64 atoms.", "Its harmonic force constants come from moving each atom by ±0.02 Å, in r²SCAN in a supercell of 216 atoms. HSE06's and PBEsol's are those, plus the method's own difference from r²SCAN in 64 atoms. Each supercell has one k-point, away from Γ, and a cutoff of 420 eV. The dipoles' long-range part has VASP's Born charges in PBEsol, and the electronic permittivity in r²SCAN from our DFT code. It's multiplied by 1.02 in HSE06 and 0.92 in PBEsol, as fitted to their distant force constants.", "Its third- and fourth-order constants were fitted to the forces in small, randomly shaken supercells, in r²SCAN and in PBEsol. HSE06 has no fit of its own. It takes r²SCAN's, with the third order multiplied by 1.02, the ratio of the two methods' cubic forces in one shaken supercell.", "The conductivity is the lattice's alone, with three-phonon, four-phonon and natural isotope scattering, and is a mean over directions unless one is named. Relaxation times were summed over a mesh of 29,791 wavevectors, except in the three lowest branches, which our own script summed over 6,000 distinct ones that crowd towards Γ. There the three- and four-phonon rates are interpolated, with the three-phonon ones near Γ calculated on meshes two and four times as fine. For longer waves than were calculated, both are taken to fall as the square of the frequency. What the full solution of the Boltzmann equation adds to the relaxation times' result was taken from a mesh of 9,261 wavevectors, and the tunnelling between branches was added."], "known_error": "This method missed our pass mark against measurements at 300 K. For 11 impurities that give few free carriers, r²SCAN's added thermal resistivity is typically off by a factor of 1.6, either way, where the mark was 1.5. The worst three are off by 2.5 to 3, and the conductivity itself typically by 22%. Of 21 pairs of their samples that differ clearly, 15 are in the right order. A twelfth impurity gave no result. It's much worse for dopants that give free carriers. For five in Si, 3C-SiC and GaN, the measured added resistivity is typically four times r²SCAN's, and can be far more, probably because the carriers' own scattering is left out. So these values aren't those of a crystal with that many free carriers. The change in the force constants is cut off beyond the nearest atoms, in every method alike. Against r²SCAN's own forces for a frozen sound wave, on ten dopants, that put the bonds' part of the scattering off by about 10% in the middle of the acoustic band, and by a typical factor of 1.5 (2.7 at worst) at the lowest frequencies tested, either way. Against published calculations of 12 defects, r²SCAN's added resistivity is within 40% for nine. For three shallow dopants it's about two to four times smaller than theirs, which we haven't explained."}, "results": {"r²SCAN": {"mean_conductivity_at_300_K_without_free_carriers_W_per_m_K": {"pure": 477, "1e17 per cm³": 471, "1e18 per cm³": 438, "1e19 per cm³": 337, "1e20 per cm³": 151, "1e21 per cm³": 34.9}, "defects_per_cm3_that_lower_it_by": {"a tenth": 1.4e+18, "half": 3.6e+19}, "with_1e20_defects_per_cm3": {"fall_at_300_K_percent": 68, "added_thermal_resistivity_at_300_K_m_K_per_kW": 4.5, "conductivity_at_300_K_with_part_of_the_scattering_W_per_m_K": {"the change of mass alone": 156, "the change of the bonds alone": 332}, "other_conductivities_W_per_m_K": {"at 200 K": {"pure": 921, "with_defects": 181}, "at 400 K": {"pure": 317, "with_defects": 129}, "at 600 K": {"pure": 190, "with_defects": 98.8}, "with boundaries that limit free paths to 20 nm, at 300 K": {"pure": 37.9, "with_defects": 30.3}, "with boundaries that limit free paths to 100 nm, at 300 K": {"pure": 115, "with_defects": 65.4}, "with boundaries that limit free paths to 1000 nm, at 300 K": {"pure": 282, "with_defects": 99.1}}, "below_which_half_of_the_heat_is_carried_by_relaxation_times_at_300_K": {"frequency_THz": {"pure": 5.7}, "free_path_nm": {"pure": 470}}, "mean_scattering_rates_of_phonons_at_300_K_per_ns": {"2 THz": {"by_the_defects": 4.0, "by_their_mass_alone": 3.3, "by_their_bonds_alone": 0.067, "in_the_pure_crystal": 1.9}, "3 THz": {"by_the_defects": 84, "by_their_mass_alone": 42, "by_their_bonds_alone": 0.36, "in_the_pure_crystal": 9.2}, "4 THz": {"by_the_defects": 820, "by_their_mass_alone": 650, "by_their_bonds_alone": 1.2, "in_the_pure_crystal": 8.1}, "6 THz": {"by_the_defects": 85, "by_their_mass_alone": 140, "by_their_bonds_alone": 8.3, "in_the_pure_crystal": 25}, "8 THz": {"by_the_defects": 72, "by_their_mass_alone": 65, "by_their_bonds_alone": 70, "in_the_pure_crystal": 28}, "12 THz": {"by_the_defects": 78, "by_their_mass_alone": 63, "by_their_bonds_alone": 40, "in_the_pure_crystal": 100}}}, "lowest_resonance": {"frequency_THz": 3.8}, "the_guest's_neighbours": [{"to": "4 C", "distance_Å": 1.99, "stretching_constant_eV_per_Å2": 14.8}], "Si's_neighbours_in_the_pure_crystal": [{"to": "4 C", "distance_Å": 1.89, "stretching_constant_eV_per_Å2": 10.0}], "principal_stiffnesses_against_moving_that_atom_alone_eV_per_Å2": {"Re": [28.9, 28.9, 28.9], "Si in the pure crystal": [26.3, 26.3, 26.3]}}, "HSE06": {"mean_conductivity_at_300_K_without_free_carriers_W_per_m_K": {"pure": 517, "1e17 per cm³": 510, "1e18 per cm³": 474, "1e19 per cm³": 361, "1e20 per cm³": 157, "1e21 per cm³": 36.0}, "defects_per_cm3_that_lower_it_by": {"a tenth": 1.3e+18, "half": 3.3e+19}, "with_1e20_defects_per_cm3": {"fall_at_300_K_percent": 70, "added_thermal_resistivity_at_300_K_m_K_per_kW": 4.4, "conductivity_at_300_K_with_part_of_the_scattering_W_per_m_K": {"the change of mass alone": 162, "the change of the bonds alone": 346}, "other_conductivities_W_per_m_K": {"at 200 K": {"pure": 986, "with_defects": 186}, "at 400 K": {"pure": 344, "with_defects": 135}, "at 600 K": {"pure": 207, "with_defects": 104}, "with boundaries that limit free paths to 20 nm, at 300 K": {"pure": 39.1, "with_defects": 31.1}, "with boundaries that limit free paths to 100 nm, at 300 K": {"pure": 121, "with_defects": 68.3}, "with boundaries that limit free paths to 1000 nm, at 300 K": {"pure": 305, "with_defects": 104}}, "below_which_half_of_the_heat_is_carried_by_relaxation_times_at_300_K": {"frequency_THz": {"pure": 5.8}, "free_path_nm": {"pure": 510}}, "mean_scattering_rates_of_phonons_at_300_K_per_ns": {"2 THz": {"by_the_defects": 4.2, "by_their_mass_alone": 3.3, "by_their_bonds_alone": 0.073, "in_the_pure_crystal": 1.9}, "3 THz": {"by_the_defects": 99, "by_their_mass_alone": 41, "by_their_bonds_alone": 0.39, "in_the_pure_crystal": 8.5}, "4 THz": {"by_the_defects": 730, "by_their_mass_alone": 630, "by_their_bonds_alone": 1.3, "in_the_pure_crystal": 7.4}, "6 THz": {"by_the_defects": 81, "by_their_mass_alone": 140, "by_their_bonds_alone": 9.7, "in_the_pure_crystal": 22}, "8 THz": {"by_the_defects": 74, "by_their_mass_alone": 66, "by_their_bonds_alone": 88, "in_the_pure_crystal": 28}, "12 THz": {"by_the_defects": 78, "by_their_mass_alone": 63, "by_their_bonds_alone": 42, "in_the_pure_crystal": 91}}}, "lowest_resonance": {"frequency_THz": 3.7}, "the_guest's_neighbours": [{"to": "4 C", "distance_Å": 1.97, "stretching_constant_eV_per_Å2": 15.4}], "Si's_neighbours_in_the_pure_crystal": [{"to": "4 C", "distance_Å": 1.88, "stretching_constant_eV_per_Å2": 10.5}], "principal_stiffnesses_against_moving_that_atom_alone_eV_per_Å2": {"Re": [29.3, 29.3, 29.3], "Si in the pure crystal": [27.0, 27.0, 27.0]}}, "PBEsol": {"mean_conductivity_at_300_K_without_free_carriers_W_per_m_K": {"pure": 463, "1e17 per cm³": 457, "1e18 per cm³": 426, "1e19 per cm³": 326, "1e20 per cm³": 143, "1e21 per cm³": 33.1}, "defects_per_cm3_that_lower_it_by": {"a tenth": 1.4e+18, "half": 3.4e+19}, "with_1e20_defects_per_cm3": {"fall_at_300_K_percent": 69, "added_thermal_resistivity_at_300_K_m_K_per_kW": 4.8, "conductivity_at_300_K_with_part_of_the_scattering_W_per_m_K": {"the change of mass alone": 150, "the change of the bonds alone": 302}, "other_conductivities_W_per_m_K": {"at 200 K": {"pure": 892, "with_defects": 172}, "at 400 K": {"pure": 306, "with_defects": 122}, "at 600 K": {"pure": 182, "with_defects": 93.1}, "with boundaries that limit free paths to 20 nm, at 300 K": {"pure": 37.5, "with_defects": 29.6}, "with boundaries that limit free paths to 100 nm, at 300 K": {"pure": 113, "with_defects": 63.7}, "with boundaries that limit free paths to 1000 nm, at 300 K": {"pure": 279, "with_defects": 96.5}}, "below_which_half_of_the_heat_is_carried_by_relaxation_times_at_300_K": {"frequency_THz": {"pure": 5.5}, "free_path_nm": {"pure": 510}}, "mean_scattering_rates_of_phonons_at_300_K_per_ns": {"2 THz": {"by_the_defects": 5.4, "by_their_mass_alone": 4.0, "by_their_bonds_alone": 0.094, "in_the_pure_crystal": 2.6}, "3 THz": {"by_the_defects": 210, "by_their_mass_alone": 58, "by_their_bonds_alone": 0.52, "in_the_pure_crystal": 8.7}, "4 THz": {"by_the_defects": 360, "by_their_mass_alone": 740, "by_their_bonds_alone": 1.8, "in_the_pure_crystal": 7.2}, "6 THz": {"by_the_defects": 69, "by_their_mass_alone": 110, "by_their_bonds_alone": 15, "in_the_pure_crystal": 25}, "8 THz": {"by_the_defects": 82, "by_their_mass_alone": 65, "by_their_bonds_alone": 100, "in_the_pure_crystal": 32}, "12 THz": {"by_the_defects": 90, "by_their_mass_alone": 68, "by_their_bonds_alone": 49, "in_the_pure_crystal": 100}}}, "lowest_resonance": {"frequency_THz": 3.5}, "the_guest's_neighbours": [{"to": "4 C", "distance_Å": 1.98, "stretching_constant_eV_per_Å2": 15.1}], "Si's_neighbours_in_the_pure_crystal": [{"to": "4 C", "distance_Å": 1.89, "stretching_constant_eV_per_Å2": 10.1}], "principal_stiffnesses_against_moving_that_atom_alone_eV_per_Å2": {"Re": [27.6, 27.6, 27.6], "Si in the pure crystal": [25.2, 25.2, 25.2]}}}, "agreement": "At 300 K, 1e20 of these defects per cm³ lower the mean conductivity by 68% in r²SCAN, 70% in HSE06 and 69% in PBEsol. So the methods agree closely on the added resistivity, whose largest value is 1.09 times the smallest. Beside that of the Si that it replaces, the guest's mean stiffness is 10% higher in r²SCAN, 9% higher in HSE06 and 9% higher in PBEsol. In every method the change of mass alone scatters more than that of the bonds. The lowest resonance is at 3.8 THz in r²SCAN, 3.7 THz in HSE06 and 3.5 THz in PBEsol.", "structure": {"host": {"cell_in_Å": {"r²SCAN": {"a": 4.354}, "HSE06": {"a": 4.344}, "PBEsol": {"a": 4.358}}, "sites_in_r²SCAN": [["Si", "4a", 0.0, 0.0, 0.0], ["C", "4c", 0.25, 0.25, 0.25]], "starting_structure": "a measured one from the Crystallography Open Database"}, "the_guest's_place_in_r²SCAN_as_fractions_of_the_cell": [0.0, 0.0, 0.0], "nearby_atoms_in_r²SCAN_in_Å_from_the_guest_with_x_along_a_and_y_in_the_plane_of_a_and_b": [["Re", 0.0, 0.0, 0.0], ["C", 1.15, 1.15, 1.15], ["C", -1.15, -1.15, 1.15], ["C", -1.15, 1.15, -1.15], ["C", 1.15, -1.15, -1.15], ["Si", 2.21, 2.21, -0.01], ["Si", -2.21, -2.21, -0.01], ["Si", -2.21, -0.02, -2.21], ["Si", 0.01, 2.21, -2.21], ["Si", 2.21, -0.02, 2.21], ["Si", 0.01, -2.21, 2.21], ["Si", 2.21, -2.21, 0.02], ["Si", -0.02, -2.21, -2.21], ["Si", 2.21, 0.01, -2.21], ["Si", -2.21, 2.21, 0.02], ["Si", -2.21, 0.01, 2.21], ["Si", -0.02, 2.21, 2.21]]}, "notes": {"on all the methods": ["These values are for this defect alone, spread at random, with no clusters or precipitates. The higher concentrations may be far more than the crystal can dissolve.", "A charged defect comes with free carriers or with other defects that balance its charge, and their own scattering is left out, as is any heat that carriers conduct. For a shallow dopant, the free carriers can scatter more than the dopant does.", "The charge's pull on the ions is included only within the supercell. In 16 tests in r²SCAN, carrying it on to 11 Å by Coulomb's law typically raised the added resistivity by about 10% (from −4 to +21%), so it's probably a little low here, unless other charges screen that pull. The rates at the lowest frequencies typically rose by half, and at most nearly threefold, while some others fell. In 56 more tests it moved the lowest resonance by over 10% in about a tenth, and at most by a factor of two.", "Scattering by the defect's spin, or by its hopping between equivalent distortions, is left out.", "Spin–orbit coupling is left out.", "In r²SCAN, the added resistivity at 1e20 per cm³ changes by 7.6% without the finest mesh of wavevectors, by relaxation times, and by 3.2% if the second neighbours' own force constants come from the strain alone.", "The pure crystal's own force constants and scattering rates were calculated once beforehand, in 93 core-hours, which the runs below leave out.", "VASP prints its BRMIX warning once in a charged cell's first, rough run, since that starts from neutral atoms' density. That one is harmless."], "on PBEsol": ["Left free, it lost some of the symmetry of r²SCAN's structure in the small supercell, but gained under 1 meV by that. The single k-point lacks that symmetry too and is the likely cause, so it was relaxed again with the symmetry held, and that is the structure used."]}, "run_times": ["r²SCAN relaxation in VASP, 2 runs (64 to 216 atoms): 1,139 to 6,859 s each on 32 vCPUs (AMD EPYC, Intel Xeon).", "r²SCAN relaxation in VASP (64 atoms): 118 s on 16 vCPUs (AMD EPYC).", "r²SCAN force constants in VASP (64 atoms): 924 s on 16 vCPUs (AMD EPYC).", "the change in the force constants, and the supercell's stability, 4 runs: 2 s each on 4 vCPUs (AMD EPYC, Intel Xeon).", "r²SCAN force constants in VASP, 2 runs (216 atoms): 12,366 to 16,537 s each on 32 vCPUs (AMD EPYC, Intel Xeon).", "the T-matrix, and the Boltzmann equation in phono3py, 3 runs: 327 to 407 s each on 16 vCPUs (AMD EPYC, Intel Xeon).", "the scattering's phase shifts, for any resonances, 3 runs: 60 to 80 s each on 16 vCPUs (AMD EPYC, Intel Xeon).", "HSE06 relaxation in VASP (64 atoms): 1,922 s on 16 vCPUs (Intel Xeon).", "HSE06 single point, with the orbitals' phases, in VASP (64 atoms): 954 s on 16 vCPUs (AMD EPYC).", "HSE06 force constants in VASP (64 atoms): 5,975 s on 16 vCPUs (Intel Xeon).", "PBEsol relaxation in VASP, 2 runs (64 atoms): 109 to 130 s each on 16 vCPUs (AMD EPYC).", "PBEsol force constants in VASP (64 atoms): 279 s on 16 vCPUs (Intel Xeon)."]}